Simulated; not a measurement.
{"formula": "CdSiP2", "space_group": "I-42d", "property": "point defect", "of": {"defect": "Ce on Cd's site"}, "method": {"name": "HSE06 supercell at one k-point, with the atoms relaxed from where r²SCAN left them after a search in PBEsol, and corrected for its size, with r²SCAN's changes of energy in a larger supercell of 96 atoms", "program": "VASP 6.6.1, with our DFT code for the band gap and the permittivities, and pydefect 0.10.1 for the correction", "known_error": "Levels of a 4f shell weren't checked against measurement, but in r²SCAN Eu's lay 1.1 and 2.9 eV nearer the valence band, in two crystals, than an empirical model of spectra puts them; those tests had no larger supercell and no relaxation in the hybrid."}, "notes": ["Charges from +2 to −4 were calculated, in a supercell of 48 atoms whose images lie 10.4 Å apart. There, at one mean-value k-point, away from Γ, VASP relaxed 31 defect structures with PBEsol, and then, with r²SCAN, the best at each charge that the defect held. A relaxation stops, often at its first step in the second functional, once it is predicted to gain under 4 meV more in the first or 8 meV in the second, and that gain is counted. One that runs out of steps may have up to 50 meV left. The size correction (after Kumagai and Oba) uses a static permittivity of 11.8 to 12.3 by axis.", "Each charge's spin was chosen in PBEsol, at a k-point that splits degenerate levels, so a higher one may be the true one. Only the nearest neighbours are listed, so longer bonds may be left out.", "The remaining notes are on the crystal's structure and ground state.", "The gap in r²SCAN is typically 20 to 30% too narrow, by our tests."], "caution": "Some of these results are doubtful; see the notes after them.", "values": {"host_band_gap_eV": 2.01, "stable_charges": [1, 0], "transition_levels": [{"charges": "+1/0", "above_valence_band_eV": 1.98, "below_conduction_band_eV": 0.03}]}, "structure": {"cell": {"a": 5.694, "c": 10.482}, "sites": [["Cd", "4a", 0, 0, 0], ["Si", "4b", 0, 0, 0.5], ["P", "8d", 0.2962, 0.25, 0.125]], "relaxed_in": "r²SCAN", "starting_structure": "a calculated one from the Open Quantum Materials Database"}, "ground_state": {"method": "r²SCAN", "program": "our DFT code", "energy_above_hull_meV_per_atom": 0, "magnetic_order": "none"}, "notes_on_the_results": {"notes": ["VASP then relaxed the perfect cell and five of the defect's structures in HSE06, on the same lattice. The perfect cell's atoms moved by up to 0.01 Å, which gained 0.00 eV, and the defect's structures were given the same moves beforehand. The valence-band top is the perfect cell's highest level, moved by r²SCAN's step from its k-point to the true top, and the gap of 2.0 eV is HSE06's by our DFT code.", "With r²SCAN, VASP also relaxed the states that are stable or nearly so in a larger supercell, of 96 atoms whose images lie 13.2 Å apart, and corrected them likewise. That changed their energies by +0.03 eV at +2, +0.03 eV at +1, +0.17 eV at 0 and +0.26 eV at −1. HSE06 wasn't run in that cell, and its energies at those charges are given the same changes. A still larger cell might move a level by up to as much again, either way.", "As the Fermi level rises through the gap, the defect's charge goes from +1 to 0. (+1/0) lies 1.98 eV above the valence-band top and 0.03 eV below the conduction-band bottom. No negative state was found to be stable in the gap (though the crossing (0/−1) lies only 0.32 eV inside the conduction band).", "Counting from the valence-band top, the study from r²SCAN's energies, in the same gap, has (+1/0) at 1.93 eV.", "At a charge of +1, with one unpaired electron and 98% of the atoms' spin on one Ce, it has 4 P at 2.76 to 2.79 Å, where Cd had 4 P at 2.57 Å. At a charge of 0, with two unpaired electrons and 87% of the atoms' spin on one Ce, it has 4 P at 2.76 to 2.87 Å, where Cd had 4 P at 2.57 Å, and lies 0.7 Å off the site.", "The defect's own relaxation in HSE06 gained 0.03 eV at +2, 0.01 eV at +1, 0.02 eV at 0, 0.04 eV at −1 and 0.03 eV at −2.", "Where Ce has a partly filled d or f shell, its levels are less sure, since its starting structures and spins are r²SCAN's, and a hybrid too can misplace such a shell. Spin–orbit coupling is left out, though it is strong in the f shell of Ce."]}, "run_times": {"this_property": ["Our DFT code, r²SCAN single point (8 atoms, 75 k-points): 7 s on 4 vCPUs (AMD EPYC).", "Our DFT code, HSE06 single point with band energies (8 atoms, 75 k-points, bands at 3 k-points): 36 s on 16 vCPUs (AMD EPYC).", "Our DFT code, r²SCAN single point with band energies (8 atoms, 5×5×5 k-mesh, bands at 4 k-points): 8 s on 4 vCPUs (AMD EPYC).", "Our DFT code, r²SCAN DFPT Γ-point phonons, permittivity and Born charges with their ground state (8 atoms, 5×5×5 k-mesh, further k-points of its own for the field's response): 20 s on 16 vCPUs (AMD EPYC).", "pydefect, finite-size charge corrections, 38 runs: 2 to 3 s each on 4 vCPUs, summing to 84 s.", "Its runs, timed or not, include those on the perfect crystal, and the semilocal search for the defect's structures."]}}